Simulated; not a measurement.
{"title": "ClF₃ breaking its Cl–F bond, on bare amorphous HfO₂", "sort": "an etchant's dissociation", "process": "chemical etching, by neutral molecules or atoms in a vacuum, with no ions, light or solvent", "equation": "the surface + ClF₃(g) → ClF (near the surface, with no covalent bond to it) + F (on 1 Hf) + F (on 1 O)", "notation": "A star marks an atom that is bound to the rest of the solid, a dot a dangling bond, and (g) one molecule or atom in the gas.", "surface": "bare amorphous HfO₂.", "molecules": ["ClF₃, chlorine trifluoride"], "series": [{"series": "A molecule breaks one of its bonds on a bare surface (the surface: bare amorphous HfO₂)", "what_changes": "the etchant", "here": "ClF₃"}, {"series": "A molecule breaks one of its bonds on a bare surface (the etchant: ClF₃)", "what_changes": "the surface and its site", "here": "bare amorphous HfO₂"}], "method": {"slab": "The slab was cut from a glass that the learned potential PET-MAD-S 1.6 quenched from the melt, and that r²SCAN+rVV10 relaxed to zero stress. Its lower part is held, and carries three split water molecules. That potential placed the water, and annealed the slab, and r²SCAN+rVV10 then chose among several forms. For this record DFT relaxed all but the 49 held atoms of the slab's 93 (Hf₂₈H₆O₅₉), in a periodic cell of 11.05 by 10.82 Å at 92° (1.19 nm²) that is 30 Å high.", "dft": "Plane-wave PAW DFT, with a cutoff of 570 eV (around which the plane waves fade out), the Γ point alone, Gaussian smearing of 0.01 eV and a dipole correction. Each gas is one molecule in a box, at the same cutoff. Structures were converged on r²SCAN+rVV10's own forces, to 0.03 eV/Å unless a doubt says otherwise, by our optimiser, in which a learned potential only chooses the next point. Each energy is then a single point with a search for lower electronic states, magnetic ones included. The values in HSE06-D3(BJ), rev-vdW-DF2, RPBE and ωB97M-V are such single points on r²SCAN+rVV10's structures, and not those methods' own minima or saddles. RPBE has no dispersion term, so can put a state that dispersion binds, as it does a large adsorbed molecule, far too high.", "search": "Paths were searched with the potential PET-MAD (PET-MAD-S 1.6, learned from r²SCAN without spin), with D3(BJ) added. From 16 choices of reacting atoms it relaxed 336 poses with the bonds half made, tried to climb from 52 of them to saddles, and drove the bonds from 30 other starts, and found 28 paths, repeats included. One of the lowest paths was then tried in DFT. A lower path, or another reaction altogether, may exist. Any barrier between the gas and the path's start wasn't searched for in DFT. Beside those counts, a second search from 40 new starts, with another learned potential, offered DFT no further path. The lowest product was sought from poses of the whole gas, and then by 644 relaxations in another learned potential, with the fragments set down at random sites or as in like cases' products. DFT relaxed 5 of the forms that those searches gave. The times that are listed leave out those searches' runs on the potentials.", "zero_point_terms": "They are harmonic, from the vibrations of 11 atoms at and around the reacting bonds, with all the others held.", "warnings": "The optimiser's points go through the program's interface for dynamics, which can warn of a trajectory's energy whenever the search jumps to an unrelated structure. A real change of electronic state at a given structure shows against its single point, and is then listed as a doubt."}, "known_errors": ["This sort of step hasn't been checked against measurements. Where 17 saddles from the same search were set against experiments, mostly for small molecules on silicon and metals, r²SCAN+rVV10's energy from the gas was off by 0.38 eV on average (70% of their mean size), and too low in 16.", "In a random 44 steps with a whole barrier, a harder search from another seed moved that by a mean 0.04 eV (3%), and lowered no highest saddle by over 0.05 eV, but in two it found only a barrier 0.3 or 0.5 eV (5 or 48%) higher. Of eight with a partial or stray path, it lowered one by 1.05 eV (75% of those barriers' mean). Of 11 with no barrier, it gave a saddle in one. ", "Energies are electronic ones, extrapolated to no smearing, with no zero-point, thermal or entropy terms and no spin–orbit coupling. They hold for this slab and coverage, and the slab's size wasn't varied for this case."], "doubts": ["This is one patch of 1.2 nm² of one glass, whose sites differ from each other and from other patches'.", "Some of these results are doubtful; see the notes after them."], "reacting_bonds": {"mechanism_searched": "One Cl–F bond parts. The halves were drawn towards open atoms of the surface, but are free to end anywhere, or to part further.", "site_and_mechanism": "with F drawn to Hf and Cl to O", "bonds_to_break": ["F96–Cl94"], "pairs_that_the_search_drew_together": ["Hf74–F96", "O72–Cl94"]}, "outcome": "No barrier was found along this path. DFT followed it downhill to the reacted state. It starts 0.15 eV below the reactants apart, with the gas's nearest atom 3.4 Å from one of the surface's. The lowest product found with no other bond of the gas parted is ClF₂ (on 1 Hf and 1 O) + F (on 1 Hf).", "values": [{"quantity": "barrier from the path's start to its end", "definition": "No saddle was found, in r²SCAN+rVV10. The other methods didn't test that.", "eV": {"r²SCAN+rVV10": 0.0}}, {"quantity": "reaction energy", "definition": "The energy of the path's end less that of the reactants apart. It's negative where the step releases energy. The product is the minimum in which this path ends, and may not be the lowest.", "eV": {"r²SCAN+rVV10": -2.34, "HSE06-D3(BJ)": -2.48, "rev-vdW-DF2": -2.0, "RPBE": -1.64, "ωB97M-V": -2.7}, "agreement": "The slab's 4 methods with dispersion agree on the sign, and span 0.70 eV, or 30% of r²SCAN+rVV10's value. RPBE, without dispersion, has the same sign as r²SCAN+rVV10.", "zero_point_term_to_add_eV": {"r²SCAN+rVV10": -0.01}}, {"quantity": "reaction energy to the lowest product found", "definition": "The energy of the same bond's splitting, to the lowest product of a separate search over sites and conformers, which a learned potential proposed and DFT relaxed. No path to that product was calculated. This case's series take this value. In it Cl94 is bonded to O82, F95 and F97; F96 is bonded to Hf84.", "eV": {"r²SCAN+rVV10": -4.06, "HSE06-D3(BJ)": -3.96, "rev-vdW-DF2": -3.59, "RPBE": -2.71, "ωB97M-V": -4.11}, "agreement": "The slab's 4 methods with dispersion agree on the sign, and span 0.52 eV, or 13% of r²SCAN+rVV10's value. RPBE, without dispersion, has the same sign as r²SCAN+rVV10."}], "states": {"about": "All of these are r²SCAN+rVV10's, unless a key names another method. An atom's number is its place in the cell, and a bonded neighbour is any atom within about 1.3 times the sum of the covalent radii, which at a saddle can be a mere contact. Energies count from the surface before the step, with any arriving gas far away. A slab's gap and edges are those of the whole thin slab at its k-points, surface states and underside included, so they aren't the material's own. Where a molecule has no bound empty level, its LUMO is a state of its box. The dipole is the whole cell's, and is positive where its positive end is on top.", "in_order": [{"state": "the surface before the step", "is": "a minimum", "bonded_neighbours_Å": {"O72": "Hf55 1.97, Hf74 2.01", "Hf74": "O77 1.99, O82 2.01, O72 2.01, O58 2.03, O66 2.26"}, "bader_charges_e": {"O72": -1.3, "Hf74": 2.66}, "gap_eV": {"r²SCAN+rVV10": 4.29, "HSE06-D3(BJ)": 5.35}, "band_edges_from_the_vacuum_eV": {"r²SCAN+rVV10": {"highest_filled": -7.09, "lowest_empty": -2.8}, "HSE06-D3(BJ)": {"highest_filled": -7.79, "lowest_empty": -2.43}}, "dipole_e_Å": -0.37}, {"state": "the arriving gas", "is": "a molecule of ClF₃", "lengths_Å": {"F96–Cl94": 1.61}, "bonded_neighbours_Å": {"Cl94": "F96 1.61, F95 1.71, F97 1.71", "F96": "Cl94 1.61"}, "bader_charges_e": {"Cl94": 1.31, "F96": -0.37}, "homo_lumo_gap_eV": {"r²SCAN+rVV10": 3.45, "HSE06-D3(BJ)": 5.12}}, {"state": "the path's start", "is": "no minimum, but the point from which DFT's free relaxation began, as the potential's search placed it", "energy_eV": -0.15, "lengths_Å": {"F96–Cl94": 1.61, "Hf74–F96": 4.14, "O72–Cl94": 3.55}}, {"state": "the path's end", "is": "a minimum", "energy_eV": -2.34, "lengths_Å": {"F96–Cl94": 3.46, "Hf74–F96": 3.23, "O72–Cl94": 3.87}, "bonded_neighbours_Å": {"O72": "Hf74 1.96, Hf55 1.96", "Hf74": "O72 1.96, O77 1.97, O66 2.02, O58 2.10, O82 2.23, O51 2.68", "Cl94": "F97 1.65", "F96": "O82 1.44"}, "bader_charges_e": {"O72": -1.24, "Hf74": 2.67, "Cl94": 0.39, "F96": -0.19, "sum over the atoms from the gas": -0.93}, "gap_eV": {"r²SCAN+rVV10": 3.84, "HSE06-D3(BJ)": 5.2}, "dipole_e_Å": -1.03, "other_bonds_since_the_reactants": "Hf79–F95 and O82–F96 formed, and Hf79–O81 and Cl94–F95 parted"}]}, "structures": {"about": "Positions in Å of the reacting groups and the atoms that hold them, with the vacuum along +z. The minima and saddles are r²SCAN+rVV10's. The slab is periodic in its plane, so two bonded atoms may be printed a cell apart.", "the path's start": "O51 3.77 2.96 14.57; Hf55 5.05 4.18 15.81; O58 4.43 0.31 14.51; O66 6.27 2.47 15.20; O72 4.51 2.86 17.17; Hf74 4.92 1.07 16.34; O77 6.63 0.13 16.69; Hf79 1.89 3.32 15.05; O82 3.40 -0.19 16.68; Cl94 4.27 3.06 20.70; F95 2.78 3.83 20.30; F96 3.61 1.67 20.22; F97 5.69 2.19 21.07", "the path's end": "O51 3.78 3.06 14.72; Hf55 5.10 4.38 15.84; O58 4.44 0.28 14.59; O66 6.30 2.47 15.11; O72 4.88 3.03 17.23; Hf74 5.11 1.33 16.28; O77 6.71 0.26 16.70; Hf79 1.85 3.15 15.20; O82 3.53 -0.19 16.63; Cl94 1.78 2.64 19.51; F95 2.04 2.88 17.10; F96 2.74 -0.23 17.83; F97 1.56 2.46 21.14"}, "notes_on_the_results": {"doubts": ["By the path's end, Cl94–F95 parted too. The search didn't ask for that, and the energies include it."]}, "run_times": ["search for the step's paths with the learned potential PET-MAD and D3(BJ), 2 runs (97 atoms): 1,207 to 3,217 s each on 16 vCPUs (Intel Xeon).", "starts for a second search with the learned potential PET-MAD and D3(BJ), 2 runs (97 atoms): 261 to 324 s each on 8 vCPUs (AMD EPYC).", "searches for saddles and their ends with a learned potential, and not DFT, 2 runs (97 atoms): 127 to 210 s each on one shared H100.", "r²SCAN+rVV10 relaxation, with the learned potential PET-MAD choosing the steps, 17 runs (93 to 97 atoms): 53 to 1,423 s each on 16 vCPUs (AMD EPYC, AMD EPYC 9755, Intel Xeon, Intel Xeon 6975P-C).", "r²SCAN+rVV10 single point, with a search for lower electronic states, 19 runs (93 to 97 atoms): 117 to 1,353 s each on 16 vCPUs (AMD EPYC, AMD EPYC 9755, AMD EPYC 9R45, Intel Xeon, Intel Xeon 6975P-C).", "r²SCAN+rVV10 relaxation of a molecule in the DFT code, with the learned potential PET-MAD choosing the steps (4 atoms): 16 s on 8 vCPUs (AMD EPYC).", "r²SCAN+rVV10 single point of a molecule in the DFT code, with a search for lower electronic states (4 atoms): 16 s on 8 vCPUs (AMD EPYC).", "r²SCAN+rVV10 search for saddles and their ends in the DFT code, with the learned potential PET-MAD choosing the steps, 2 runs (97 atoms): 622 to 8,716 s each on 16 vCPUs (AMD EPYC).", "search for the lowest product with the learned potential PET-MAD and D3(BJ) (97 atoms): 433 s on 16 vCPUs (Intel Xeon).", "rev-vdW-DF2 single point of a molecule in the DFT code, with a search for lower electronic states (4 atoms): 15 s on 8 vCPUs (AMD EPYC).", "RPBE single point of a molecule in the DFT code, with a search for lower electronic states (4 atoms): 6 s on 8 vCPUs (AMD EPYC).", "HSE06-D3(BJ) single point of a molecule in the DFT code, with a search for lower electronic states (4 atoms): 34 s on 8 vCPUs (Intel Xeon).", "ωB97M-V single point of a molecule in the DFT code, with a search for lower electronic states (4 atoms): 63 s on 8 vCPUs (Intel Xeon).", "rev-vdW-DF2 single point, with a search for lower electronic states, 5 runs (93 to 97 atoms): 90 to 188 s each on 16 vCPUs (Intel Xeon, Intel Xeon 6975P-C).", "RPBE single point, with a search for lower electronic states, 5 runs (93 to 97 atoms): 48 to 119 s each on 16 vCPUs (AMD EPYC, AMD EPYC 9755, Intel Xeon, Intel Xeon 6975P-C).", "HSE06-D3(BJ) single point, with a search for lower electronic states, 2 runs (93 atoms): 428 to 1,433 s each on 16 vCPUs (AMD EPYC, Intel Xeon).", "ωB97M-V single point, with a search for lower electronic states, 2 runs (93 atoms): 1,621 to 2,391 s each on 16 vCPUs (AMD EPYC, Intel Xeon).", "HSE06-D3(BJ) single point, with a search for lower electronic states, 3 runs (97 atoms): 19 to 28 s each on one H100.", "ωB97M-V single point, with a search for lower electronic states, 3 runs (97 atoms): 39 to 55 s each on one H100.", "r²SCAN+rVV10 force constants by finite differences in the DFT code, 4 runs (93 to 97 atoms): 473 to 1,407 s each on 16 vCPUs (AMD EPYC, Intel Xeon).", "r²SCAN+rVV10 force constants by finite differences in the DFT code (4 atoms): 137 s on 8 vCPUs (Intel Xeon)."]}